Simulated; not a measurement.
{"formula": "CdIn2UCl8", "space_group": "P2/m", "property": "effective masses", "method": {"name": "r²SCAN+U without spin–orbit coupling or phonons, as the bare bands' conductivity masses, averaged over each edge's carriers at 300 K", "program": "The DFT code and BoltzTraP2 26.3.1", "known_error": "We have no test on magnets or on bands as narrow as its electrons', whose masses depend strongly on the functional and the U, and whose real carriers often hop as small polarons."}, "notes": ["A carrier's mass is the harmonic mean over directions.", "The distance to the next band is the least at one k-point, among the states within 0.1 eV of the edge.", "A density-of-states mass is that of one band with both spins which would hold as many carriers.", "The moments are held in their order, which a real crystal may have lost at 300 K. Another order, even of nearly the same energy, can halve or double a heavy mass.", "Values are capped at 50 mₑ. A heavier mass is only rough, and the interpolation's noise can make it far too light.", "These masses can depend strongly on the U, and with the same U two codes differed by a quarter in one of our tests. Real carriers in such a crystal may hop as small polarons, which are left out.", "In reality an actinide's 5f bands are much changed by spin–orbit coupling and by correlation, which are left out, so the figures for any edge that is made of them are only a rough guide.", "Coordinates of k are in the reciprocal axes of the conventional cell.", "The remaining notes are on the crystal's structure and ground state.", "The ground state's moments on uranium are the spins alone, without the orbital moments that spin–orbit coupling brings. The real moments on uranium, and their order, may be quite different, or they may vanish.", "In our tests on UO₂, CeO₂ and CeF₃, the gap in r²SCAN+U was about 1 to 3 eV too narrow (against the measured gaps in Chen and Kaltsoyannis, J. Phys. Chem. C 126, 11426, 2022; Lukens et al., Chemical Science, 2023; and Itoh et al., Journal of Luminescence, 2009).", "r²SCAN+U can choose the wrong magnetic order, or give one to a crystal that really has none."], "caution": "Some of these results are doubtful; see the notes after them.", "values": {"electron_mass_mₑ": "over 50", "electron_masses_by_direction_mₑ": {"at 19° from [10−1]": 40, "at 15° from [101]": "over 50", "along b": "over 50"}, "electron_density_of_states_mass_mₑ": 13, "effective_density_of_conduction_states_at_300_K_per_cm3": 1.2e+21, "conduction_bottom_at": "zone-boundary point k = (0, 0.5, 0.5)", "distance_to_the_next_conduction_band_of_its_spin_eV": 0.37, "distance_to_the_conduction_bottom_of_the_other_spin_eV": 1.07, "hole_mass_mₑ": 1.5, "hole_masses_by_direction_mₑ": {"along b": 1.1, "at 5° from the normal to the ab plane": 1.2, "at 5° from a": 5.2}, "hole_density_of_states_mass_mₑ": 1.1, "effective_density_of_valence_states_at_300_K_per_cm3": 2.9e+19, "valence_top_at": "Γ", "distance_to_the_next_valence_band_of_its_spin_eV": 0.54, "distance_to_the_valence_top_of_the_other_spin_eV": 0.15}, "structure": {"cell": {"a": 6.58, "b": 8.363, "c": 7.084, "beta": 92.67}, "sites": [["Cd", "1a", 0, 0, 0], ["In", "2l", 0.5, 0.2343, 0.5], ["U", "1b", 0, 0.5, 0], ["Cl", "2m", 0.1982, 0, 0.2955], ["Cl", "2n", 0.2212, 0.5, 0.3224], ["Cl", "4o", 0.2309, 0.2691, 0.8718]], "relaxed_in": "r²SCAN+U (U = 1 eV on uranium)", "starting_structure": "a calculated one from the Alexandria database"}, "ground_state": {"method": "r²SCAN+U", "program": "dft", "energy_above_hull_meV_per_atom": 96, "magnetic_order": "ferromagnetic", "kind_of_order_is_decided_in_this_method": false}, "notes_on_the_results": {"notes": ["Electrons, whose edge lies at the zone-boundary point k = (0, 0.5, 0.5): 39.5 mₑ at 19° from [10−1], 210 at 15° from [101] and 3400 along b, with a harmonic mean of 99. Their density-of-states mass, that of one band with both spins which would hold as many carriers as all their valleys do, is 13.1 mₑ. At the edge's own wavevector, the next band of its spin lies 0.40 eV higher. Among the states within 0.1 eV of the edge, that vertical distance falls to about 0.37 eV. The other spin's edge lies about 1.07 eV higher.", "The gap of these bands, 1.07 eV, is well under HSE06's, 2.26, so their edges may be other states than the real ones, or have other shapes.", "The remaining notes are on the crystal's structure and ground state.", "The magnetic order is undecided, since the lowest states are too close to rank with confidence.", "The gap depends on the order: in r²SCAN+U and on the same k-points, another state, with opposed spins and no net moment, has a gap that is 0.12 eV wider."]}, "run_times": {"this_property": ["r²SCAN+U single point with band energies, 5 runs (12 atoms, 108 k-points, spin-polarised): from 46 s (bands at 52 k-points) to 1.9 min (bands at 265 k-points) on 16 vCPUs (Intel Xeon), summing to 7.0 min.", "BoltzTraP2, band interpolation and Boltzmann transport (12 atoms, 6 bands, 443 irreducible k-points): 6 s on 4 vCPUs (Intel Xeon).", "Together these used 1.9 vCPU-hours."]}}